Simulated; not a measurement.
{"formula": "Cd2GeSiP4", "space_group": "I-4", "property": "point defect", "of": {"defect": "Si vacancy"}, "method": {"name": "r²SCAN supercell at one k-point, searched from several starting structures in PBEsol, corrected for its size, and set against HSE06's band edges", "program": "VASP 6.6.1, with our DFT code for the band edges and the permittivity, and pydefect 0.10.1 for the correction", "known_error": "This sort of defect wasn't checked systematically, but donors' levels deeper than 0.1 eV were 0.4 eV from measured ones on average, and anion vacancies' 0.6 eV; formation energies were 0.5 eV off for Schottky and Frenkel pairs, nearly all in halides, and a like calculation of neutral oxygen vacancies was 0.8 eV off."}, "notes": ["Charges from +4 to −4 were calculated, in a supercell of 48 atoms whose images lie 10.5 Å apart. There, at one mean-value k-point, away from Γ, VASP relaxed 50 defect structures with PBEsol, and then, with r²SCAN, the best at each charge that the defect held. A relaxation stops, often at its first step in the second functional, once it is predicted to gain under 4 meV more in the first or 8 meV in the second, and that gain is counted. One that runs out of steps may have up to 50 meV left. The size correction (after Kumagai and Oba) uses a static permittivity of 12.5 to 12.8 by axis.", "The remaining notes are on the crystal's structure and ground state.", "The gap in r²SCAN is typically 20 to 30% too narrow, by our tests."], "caution": "Some of these results are doubtful; see the notes after them.", "structure": {"cell": {"a": 5.728, "c": 10.65}, "sites": [["Cd", "2a", 0, 0, 0], ["Cd", "2c", 0, 0.5, 0.25], ["Ge", "2b", 0, 0, 0.5], ["Si", "2d", 0, 0.5, 0.75], ["P", "8g", 0.2101, 0.2561, 0.628]], "relaxed_in": "r²SCAN", "starting_structure": "a calculated one from the Open Quantum Materials Database"}, "values": {"host_band_gap_eV": 2.08, "stable_charges": [2, 1, 0, -1, -2, -4], "transition_levels": [{"charges": "+2/+1", "above_valence_band_eV": 0.3, "below_conduction_band_eV": 1.78}, {"charges": "+1/0", "above_valence_band_eV": 0.43, "below_conduction_band_eV": 1.65}, {"charges": "0/-1", "above_valence_band_eV": 1.57, "below_conduction_band_eV": 0.51}, {"charges": "-1/-2", "above_valence_band_eV": 1.62, "below_conduction_band_eV": 0.46}, {"charges": "-2/-4", "above_valence_band_eV": 1.95, "below_conduction_band_eV": 0.13}], "formation_energy_with_fermi_level_at_valence_band_top_eV": {"+3": 1.67, "+2": 1.02, "+1": 1.31, "0": 1.75, "-1": 3.32, "-2": 4.94, "-3": 7.09, "-4": 8.84}, "formation_energy_with_fermi_level_in_mid_gap_eV": 1.75, "growth_for_these_energies": {"favours_the_defect": "most", "chemical_potentials_from_elements_at_0_K_eV": {"Si": -0.55}, "in_equilibrium_with": ["solid CdGeP₂ from the Materials Project", "solid CdP₂ from the Materials Project"]}, "opposite_growth": {"chemical_potentials_from_elements_at_0_K_eV": {"Si": -0.48}, "in_equilibrium_with": ["elemental Ge", "solid CdSiP₂ from the Materials Project"], "adds_to_formation_energy_eV": 0.07}, "unpaired_electrons": {"+2": 0, "+1": 1, "0": 0, "-1": 1, "-2": 0, "-4": 0}, "capture_of_a_carrier": {"charge_before": -1, "captures": "hole", "zero_phonon_line_eV": 1.57, "relaxation_energy_eV": 0.34, "mean_phonon_energy_meV": 16, "huang_rhys_factor": null, "classical_barrier_to_nonradiative_capture_eV": 1.1, "emission_peak_if_radiative_eV": 1.23, "emission_width_at_300_K_eV": 0.32}}, "ground_state": {"method": "r²SCAN", "program": "our DFT code", "energy_above_hull_meV_per_atom": 0, "magnetic_order": "none"}, "notes_on_the_results": {"notes": ["Aligned by the mean electrostatic potential, HSE06's valence-band top lies 0.28 eV below r²SCAN's, and its conduction-band bottom 0.18 eV above r²SCAN's, whose gap is 1.63 eV with the supercell's settings. Unless it is said below, a deep level stays put while those edges move, so its depth changes by that edge's shift.", "The level (−2/−4) takes more than one electron at once (negative U), and there the charge −3 lies 0.20 eV higher.", "At a charge of −4, its 4 nearest P (at first 2.26 Å away) move about 0.2 Å inwards. At a charge of −2, one P atom nearby moves 1.6 Å towards the site, and then has 2 P at 2.22 to 2.26 Å and 1 Cd at 2.64 Å. At a charge of −1, with one unpaired electron and 53% of the atoms' spin on two Cd, one Ge and two P, one P atom nearby moves 2.2 Å, into the empty site, and then has 3 P at 2.21 to 2.25 Å. At a charge of 0, one P atom nearby moves 2.2 Å, into the empty site, and then has 3 P at 2.20 to 2.25 Å. At a charge of +1, with one unpaired electron and 44% of the atoms' spin on one Ge and one P, one P atom nearby moves 2.2 Å, into the empty site, and then has 3 P at 2.21 Å.", "At a charge of −1 the defect can capture a hole from the valence-band top, which frees 1.57 eV. The atoms then move, by 10.6 amu^½ Å in mass-weighted distance, and give 0.34 eV to phonons, so the emission peaks at 1.23 eV. Of that relaxation, 0.03 eV is the correction for the cell's size, mostly for the ions' polarisation beyond it. The motion and its forces are only those within the cell. By the forces that set off that motion, the phonons' mean energy is 16 meV, and so the Huang–Rhys factor is 22. That makes the band 0.17 eV wide at half its height in the cold, and 0.32 eV at 300 K. The two states' parabolas cross 1.1 eV up, which is the classical barrier to capture without light. Any error in HSE06's gap passes into these energies. Stiff modes rule the phonons' mean energy, and far softer ones the atoms' motion, so that Huang–Rhys factor can't be trusted. In our tests in GaN, this method's emission peaks were 0.15 to 0.9 eV too low.", "At a charge of −2 or above, the vacancy's holes can bond the anions around it in many ways. So further starting structures brought those anions together, or moved one towards the empty site. The most promising new structures, if any, were also relaxed in r²SCAN, and count where it finds them clearly lower. A still lower one isn't ruled out. That near the valence-band top, and at so high a charge, (+2/+1) may not lie in the gap at all, given the error of the correction for the cell's size. That near the conduction-band bottom, and at so high a charge, (−2/−4) may not lie in the gap at all, given the error of the correction for the cell's size.", "With the Fermi level at the valence-band top, the formation energy is 2.10 eV at a charge of +4. By these runs that charge is never stable, and in a larger cell the defect may not keep it.", "At a charge of +3, where it isn't stable, the last carriers may be the band's own, which only so small a cell holds near the defect. The size correction reaches 3.0 eV, so the energy at a charge of −3 and −4 is less sure. The level (−2/−4) lies inside r²SCAN's own conduction band, and would leave the gap if it moved with that edge to HSE06's. The charges +1 and −1 are stable by 0.07 eV at most, which is within this method's error, so they may not all be stable. Its structure at a charge of +2 isn't described here, and may differ by bonds that are broken or made. At a charge of −1, 0 and +1 it has in effect become P on Si's site beside a vacancy of P. No barrier to that change was calculated, so a plain vacancy may persist, with other levels. Only the nearest neighbours are listed, so longer bonds may be left out."]}, "run_times": {"this_property": ["Our DFT code, r²SCAN single point (8 atoms, 4×4×4 k-mesh): 10 s on 4 vCPUs (AMD EPYC).", "Our DFT code, HSE06 single point with band energies (8 atoms, 4×4×4 k-mesh, bands at 1 k-point): 28 s on 16 vCPUs (AMD EPYC).", "Our DFT code, r²SCAN single point with band energies (8 atoms, 5×5×5 k-mesh, bands at 4 k-points): 7 s on 4 vCPUs (AMD EPYC).", "Our DFT code, r²SCAN DFPT Γ-point phonons, permittivity and Born charges with their ground state (8 atoms, 5×5×5 k-mesh, further k-points of its own for the field's response): 30 s on 16 vCPUs (AMD EPYC).", "pydefect, finite-size charge corrections, 55 runs: 2 to 5 s each on 4 vCPUs, summing to 2.0 min.", "Its runs, timed or not, include those on the perfect crystal, and any on an element, but not those behind its hull of competing phases."]}}